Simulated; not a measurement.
{"formula": "TlAsSe2", "space_group": "P2_1/c", "property": "relaxed structure and ground state", "method": {"name": "r²SCANh", "program": "dft", "in_general": "The crystal is relaxed with density functional theory in a plane-wave PAW code, using r²SCANh, a hybrid of r²SCAN with a tenth of exact exchange, with spin. DFT starts from a learned potential's guess (PET-MAD or PET-OMat) where that lies near the starting structure, and from the starting structure too where the guess goes far. A few collinear magnetic orders are tried wherever a moment survives, and the relaxation keeps the starting symmetry unless such an order lowers it. All this is at 0 K, for perfectly ordered crystals, without zero-point energy, spin–orbit coupling, a Hubbard U or long-range dispersion forces. Here r²SCAN relaxes each crystal first and searches its magnetic orders. r²SCANh then relaxes it again on a coarser k-mesh, and its energy is corrected to the usual mesh by the change that r²SCAN shows between the two. That leaves an error of about 2 meV per atom in an insulator, and up to 20 in a metal. Where both functionals give a crystal no moments and a gap of over 0.15 eV, and r²SCAN shows that the coarser mesh displaces its structure, that is corrected in the same way.", "caveats": ["Spin–orbit coupling, which is left out, may narrow this gap. In our tests on 202 insulators with thallium, pooled over methods from PBE and r²SCAN to hybrids and G₀W₀, it took 0.15 eV off the gap in the median, and up to 1.0."]}, "values": {"volume_Å3_per_atom": 29.1, "density_g_per_cm3": 6.24, "formation_energy_eV_per_atom": -0.298, "band_gap_eV": 1.75, "least_direct_gap_eV": 1.75, "magnetic_order": "none"}, "structure": {"cell": {"a": 6.373, "b": 24.263, "c": 12.695, "beta": 108.41}, "sites": [["Tl", "4e", 0.0586, 0.1786, 0.2738], ["Tl", "4e", 0.1301, 0.5649, 0.6051], ["Tl", "4e", 0.1564, 0.0809, 0.622], ["Tl", "4e", 0.3235, 0.1688, 0.9983], ["As", "4e", 0.2127, 0.7147, 0.0088], ["As", "4e", 0.3462, 0.6876, 0.7516], ["As", "4e", 0.4122, 0.55, 0.3503], ["As", "4e", 0.4283, 0.0541, 0.3992], ["Se", "4e", -0.0213, 0.6907, 0.7544], ["Se", "4e", 0.1525, 0.6908, 0.4782], ["Se", "4e", 0.2204, 0.0593, 0.1629], ["Se", "4e", 0.2323, 0.5608, 0.1469], ["Se", "4e", 0.3519, 0.0454, 0.8658], ["Se", "4e", 0.3502, 0.5425, 0.892], ["Se", "4e", 0.4589, 0.1956, 0.5472], ["Se", "4e", 0.4254, 0.7178, 0.2122]], "relaxed_in": "r²SCANh", "starting_structure": "a measured one from the Crystallography Open Database", "before_relaxation": {"space_group": "P2_1/c", "cell": {"a": 6.243, "b": 23.633, "c": 12.356, "beta": 106.66}, "sites": [["Tl", "4e", 0.0498, 0.1782, 0.2779], ["Tl", "4e", 0.1452, 0.5642, 0.6038], ["Tl", "4e", 0.152, 0.0743, 0.6166], ["Tl", "4e", 0.3366, 0.1716, 0.9951], ["As", "4e", 0.2152, 0.7027, 0.0051], ["As", "4e", 0.3765, 0.6894, 0.7474], ["As", "4e", 0.4101, 0.554, 0.3598], ["As", "4e", 0.4202, 0.0562, 0.3914], ["Se", "4e", 0.0105, 0.6903, 0.7627], ["Se", "4e", 0.1473, 0.6957, 0.4812], ["Se", "4e", 0.2256, 0.065, 0.1639], ["Se", "4e", 0.2292, 0.5674, 0.1479], ["Se", "4e", 0.3398, 0.0442, 0.8714], ["Se", "4e", 0.345, 0.5416, 0.885], ["Se", "4e", 0.4364, 0.1938, 0.5487], ["Se", "4e", 0.4432, 0.7148, 0.2196]]}}, "measured": ["Measured at an unlisted temperature: a = 6.243 Å, b = 23.633 Å, c = 12.356 Å and β = 106.66° (Wacker and Kutoglu, Zeitschrift für Kristallographie - New Crystal Structures, 2003; COD 8100311). The relaxed volume is 6.6% larger. In the measured cell, the relaxed fractional coordinates put every atom within 0.29 Å of its measured place."], "notes_on_the_results": {"notes": ["Relaxed TlAsSe₂: space group P2_1/c, 64 atoms in the primitive cell, 29.10 Å³ per atom, 6.24 g/cm³", "Neighbours: Tl1 and Tl3 have 7 Se at 3.07 to 3.71 Å. Tl2 has 6 Se at 3.11 to 3.51 Å and 1 Tl at 3.75 Å [1 more Se at 3.87 Å]. Tl4 has 7 Se at 3.19 to 3.71 Å and 1 Tl at 3.75 Å. As1, As2 and As3 have 3 Se at 2.34 to 2.51 Å [AsSe₃ trigonal pyramid]. As4 has 4 Se at 2.39 to 2.87 Å. Se1 has 1 As at 2.35 Å and 3 Tl (1 at 3.19, 1 at 3.22 and 1 at 3.34 Å). Se2 and Se5 have 1 As at 2.34 to 2.36 Å and 4 Tl at 3.07 to 3.48 Å. Se3 has 2 As at 2.41 and 2.87 Å and 4 Tl at 3.11 to 3.57 Å. Se4 has 2 As at 2.42 and 2.49 Å (95° apart) and 2 Tl at 3.47 and 3.56 Å. Se6, Se7 and Se8 have 2 As at 2.39 to 2.59 Å (92 to 99° apart) and 3 Tl at 3.29 to 3.71 Å. The shortest Tl–As distance is 3.55 Å.", "DFT ends in this structure both from the starting structure and from a learned potential's guess. Those two relaxations were in r²SCAN, from whose result r²SCANh went on.", "Formation energy: −0.298 eV per atom, from hcp Tl (space group P6_3/mmc), grey As (space group R-3m) and trigonal Se (space group P3_121).", "Magnetism: no moments.", "r²SCAN had relaxed the crystal to 29.04 Å³ per atom.", "Band gap (r²SCANh): 1.75 eV, direct, at a point near k = (0.5, 0.31, 0). Spin–orbit coupling, which is left out, may narrow this gap. In our tests on 202 insulators with thallium, pooled over methods from PBE and r²SCAN to hybrids and G₀W₀, it took 0.15 eV off the gap in the median, and up to 1.0. On this structure r²SCAN's gap is 1.33 eV, and direct. Here k is in the reciprocal axes of the conventional cell."]}, "run_times": {"this_calculation": ["The learned potential PET-MAD, first guess at the structure, which DFT may not use (64 atoms): 17 s on 4 vCPUs (Intel Xeon).", "r²SCAN single point, 4 runs (64 atoms): from 50 s (8 k-points, spin-polarised) to 2.1 min (48 k-points) on 16 vCPUs, summing to 5.8 min.", "r²SCAN single point, 2 runs (64 atoms, 2 k-points): 2.0 to 2.8 min each on 4 vCPUs (Intel Xeon).", "r²SCAN relaxation, 6 runs (64 atoms): from 72 s (6 k-points, 6 steps) to 11 min (48 k-points, 15 steps) on 16 vCPUs, summing to 24 min.", "r²SCANh relaxation (64 atoms, 2 k-points, 17 steps): 22 min on 32 vCPUs (Intel Xeon).", "r²SCANh single point (64 atoms, 2 k-points): 39 s on 32 vCPUs (AMD EPYC).", "r²SCAN single point with band energies, 3 runs (64 atoms, 8 k-points): from 44 s (bands at 12 k-points) to 6.2 min (bands at 52 k-points) on 16 vCPUs, summing to 8.2 min.", "r²SCANh single point with band energies (64 atoms, 6 k-points, bands at 3 k-points): 9.8 min on 32 vCPUs (Intel Xeon).", "Together these used 28 vCPU-hours."]}}